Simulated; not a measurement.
{"film": "amorphous Ga–Sn–Zn oxide (Ga:Sn:Zn = 1:2:4)", "defect": "one added H", "series": "Added H atoms in amorphous Ga–Sn–Zn oxide (Ga:Sn:Zn = 1:2:4), from site to site", "method": "Plane-wave PAW DFT in our DFT code, at the one k-point (¼, ¼, ¼) and at the film's own fixed lattice. r²SCAN found the structures, with the middle of a smooth cutoff at 330 eV in the searches and then at 540 eV. HSE06, DD-PBE0 and HISS are single points at those structures, at 510 eV. DD-PBE0 has 1/ε∞ = 0.275 of exact exchange, by the film's calculated ε∞, and HISS is a double range-separated hybrid. An even number of electrons was relaxed without spin, and then tested for a lower magnetic state in r²SCAN, but in the hybrids only at saddles with a narrow gap. \"HSE06, relaxed\" is no single point, but has each structure converged again in HSE06. At each charge DFT relaxed starting structures about the site, and for a full shell that stayed there a learned potential proposed more. The lowest form at the site was taken, which needn't be the lowest in the cell. Where hops were searched, it then settled, step by step, into any lower minimum that it reaches with its electrons kept, either over less than 0.2 eV or, if that minimum is no hop away, by a way no higher than its lowest hop. Values are for the settled form unless they say otherwise. H was searched throughout one sphere, of radius 3.5 Å about an O, so its forms lie at different places. At +1 it's a hydroxyl. At −1 it was searched as H⁻ on metal, and separately as a hydroxyl beside two electrons that metals trap within 4.2 Å of the H, and a level takes the lower of those in each method unless it says otherwise. That second search mostly began by drawing two metals together as the O between them made way, or by making room for a lone pair on any Sn, Sb or Ge. It had no learned potential, hops or settling, so how fast its form arises is unknown, and charge 0 wasn't started from it. A hop moves an O or H by over 1.5 Å to another site, or changes what an H is bonded to. It keeps any trapped electrons at every minimum and saddle on its way, and in r²SCAN has a barrier back of at least 0.15 eV. Its barrier is r²SCAN's highest saddle over the start, with no zero-point energy or correction for images. Where it has several, those within 0.1 eV of that one were tested too, and some lower ones, as where its prefactor is large. Its rate adds the waiting time over any of them that lengthens the wait by a quarter or more in some method. An untested one may still be the slowest. A rate is along that one way, and counts no time in any minimum but the start. A hop's end may fall further. A single hop may be undone, so these aren't the activation energies of diffusion. Climbing-image nudged elastic bands (NEBs) ran towards the likeliest neighbouring minima. A saddle was sought at each hump, and any that converged was relaxed down both sides, until saddles, or NEBs with no hump, joined the two ends, or a few rounds had run. The lowest hops found are given, with each sort of end in turn. Rates are from harmonic transition-state theory with quantum modes and no thermal expansion, times Skodje and Truhlar's tunnelling factor for a parabolic barrier. A prefactor is one saddle's rate divided by exp(−barrier/kT), so it includes the zero-point energy, which the barrier leaves out. Every method's rate has r²SCAN's prefactor, in which any other mode within 15 cm⁻¹ of zero counts as 15. The modes are the whole cell's, at the lower cutoff. Structures and charges are r²SCAN's. A metal counts as bonded to O and to H within 2.35 and 2.2 Å for Ga, 2.6 and 2.35 Å for Sn and 2.5 and 2.25 Å for Zn. A bond to O is broken or made if it passes that by 0.15 Å on both sides. Coordinates are in Å from the O, the vacant site, the H or the middle of two H.", "film's_making": "The film is modelled by 6 cubic and periodic cells of 165 atoms, with no surface and no hydrogen of their own. They're fully oxidised (Ga at +3, Sn at +4, Zn at +2), so no cation dopes them, and they have no carriers. A learned potential cooled each from a melt, at 30 K/ps from 1,900 to 700 K, at no pressure. Its cations began mixed at random, and cells so small can't show whether they would separate. r²SCAN relaxed the cells to zero pressure, though a cube keeps a shear stress, mostly of 1 to 2 GPa, and aged them: it put a vacancy (neutral, and +2) or a proton at each O, or a hydride beside each metal atom, relaxed, undid that and relaxed again, and kept forms that were over 0.04 eV lower with no O–O or metal–metal bond. A wider search can still find lower ones. A sputtered or ALD film isn't made so, and its structure may differ.", "known_errors": "A random sample of defects was repeated, across some tens of amorphous oxides of In or Sn with various other cations. At the same structures, 55 r²SCAN barriers differed in VASP by 0.04 eV (root mean square; 5% of their mean). Against the RPA at the same structures, 227 barriers differed by 14% of their mean in r²SCAN, 8% in HSE06, 7% in DD-PBE0 and 18% in HISS (root mean squares). On average r²SCAN's were 7% lower, and HISS's 7% higher. The following tests are of the same methods in amorphous In–Ga–Zn oxides, and not in this film. At 34 sites r²SCAN's search was repeated with twice the effort and another seed. Of their 50 lowest barriers, 37 stayed within 0.05 eV. The rest moved by a median of 24%, and three several-fold, mostly as the defect began in another form. At the full cutoff and with opposite finite differences, 12 hops' r²SCAN prefactors moved by 0.08 of a decade (root mean square; 20%), but the harmonic approximation itself wasn't tested. Converged again in cells eight times as large, in r²SCAN at the lower cutoff, 61 barriers moved by 0.10 eV (root mean square; 12% of their mean), and most where the defect rearranges the film widely. Nine more had saddles whose filled level lay over r²SCAN's conduction edge or within 0.3 eV of it, and at least four of those ionised. Even with their electrons kept at the defect, the nine fell by 25% on average (17% in HSE06 at those structures), and two by over 75%. ", "lab_check": "Nothing that this method gives for defects in this film has been checked against measurements. Against six measured amorphous oxides with Sn or Mg, HSE06's gaps were on average 31% too narrow, and HISS's and DD-PBE0's 12 and 15% off (root mean squares). What follows is of the same method in oxides of In, Ga and Zn alone. We found no measurement of single hops in a film, or of H⁻'s, so only H⁺'s long-range diffusion was tested. For H⁺ in crystalline In₂O₃, HSE06's diffusivity at 450 °C was 6 times the measured one, within our bar of 30 times, but its activation energy was 44% (0.21 eV) too high, which misses our bar of 25%. In amorphous InGaZnO₄, HSE06's diffusivity (a geometric mean of eight cells) was off from four measured ones by a factor of 12 (from the logarithms' root mean square), within the bar of 30, being about 12 times too low at 100 °C and 19 times too high at 400. Its activation energy was 54% (0.44 eV) over the slope through those four, which misses the bar of 25%, and the other methods' were 46 to 68% over. The search was widened after the first comparison, in which HSE06 had a factor of 14 and 61%. The four are from one study, by way of a later paper's figure, of films rich in H whose ratio we took to be 1:1:1, and don't lie on one line: deuterium's slope up to 200 °C is 0.89 eV, and H's from 300 °C is 1.29. In crystalline ZnO, where we set no bar as measured slopes disagree, HSE06's diffusivity at 300 °C was about 85 times two measured ones, which traps may lower. Models of films' anneals and transistors' drift that were built on like calculations have missed their tests against measurements.", "cell": {"atoms": "Ga10 Sn20 Zn40 O95", "side_Å": 12.71, "film's_density_g/cm³": 5.86}, "site": "cell 3, site 83, an O that was chosen at random, apart from its cell's others", "charges": [{"charge": "+1", "start": {"hydrogen_is": "a hydroxyl", "hydrogen": [{"nearest_O_Å": 0.991, "next_O_Å": 1.75, "between_those_O_Å": 2.74, "nearest_O's_metals": "Sn at 2.00 Å (6 O), Zn at 2.07 Å (4 O)", "Bader_charge_e": 0.62}]}, "search": "32 relaxations at neighbouring places, 113 NEBs and 112 saddles", "hops": [{"hop": "the proton moves to another O", "saddles_on_the_way": 2, "H_moves_Å": [1.41], "film's_change": {"furthest_move": "O by 1.33 Å", "move_over_0.5_Å": "3 O and 1 Zn", "bonds_broken": "1 Sn–O and 1 Zn–O", "bonds_made": "1 Ga–O, 1 Sn–O and 4 Zn–O"}, "saddle": {"its_unstable_mode_moves_most": "H", "hydrogen": [{"nearest_O_Å": 1.014, "next_O_Å": 1.49, "between_those_O_Å": 2.41, "nearest_O's_metals": "Ga at 1.83 Å (4 O), Zn at 1.94 Å (4 O)", "Bader_charge_e": 0.64}], "atoms_within_3.5_Å_of_the_moving_H_xyz": "H 0.00 0.00 0.00; O 0.47 -0.48 0.76; O 0.09 0.81 -1.24; Ga 1.50 0.97 1.22; Zn -0.50 -2.12 1.06; O -2.20 0.16 1.09; Zn -0.45 -0.82 -2.28; O 0.03 -2.43 -1.00; O 0.31 2.05 2.12; Zn -1.25 0.74 2.70; Zn 2.14 0.87 -2.05; Sn 2.01 -2.10 -1.17; O 2.57 1.83 -0.09; Sn -0.49 2.60 -1.82; O 1.39 -0.95 -2.89", "imaginary_wavenumber_cm⁻¹": 61}, "end": {"hydrogen_is": "a hydroxyl", "hydrogen": [{"nearest_O_Å": 0.998, "next_O_Å": 1.55, "between_those_O_Å": 2.43, "nearest_O's_metals": "Ga at 1.92 Å (5 O), Zn at 1.94 Å (5 O), Zn at 2.24 Å (6 O)", "Bader_charge_e": 0.62}]}, "end_over_the_start_eV": {"r²SCAN": -0.12, "HSE06": -0.13, "DD-PBE0": -0.12, "HISS": -0.05, "HSE06, relaxed": -0.19}, "barrier_eV": {"r²SCAN": 0.44, "HSE06": 0.46, "DD-PBE0": 0.48, "HISS": 0.62, "HSE06, relaxed": 0.45}, "barrier's_range_across_methods": {"eV": 0.18, "percent_of_their_mean": 36}, "zero-point_change_eV": -0.05, "rates": {"100 °C": {"prefactor_THz": 16.0, "log10_of_the_rate_per_second": {"r²SCAN": 7.2, "HSE06": 7.0, "DD-PBE0": 6.7, "HISS": 4.8, "HSE06, relaxed": 7.1}, "range_in_decades": 2.4, "H's_rate_over_D's": 1.1}, "250 °C": {"prefactor_THz": 13.0, "log10_of_the_rate_per_second": {"r²SCAN": 8.8, "HSE06": 8.7, "DD-PBE0": 8.5, "HISS": 7.1, "HSE06, relaxed": 8.7}, "range_in_decades": 1.7, "H's_rate_over_D's": 1.1}, "400 °C": {"prefactor_THz": 11.0, "log10_of_the_rate_per_second": {"r²SCAN": 9.7, "HSE06": 9.6, "DD-PBE0": 9.5, "HISS": 8.4, "HSE06, relaxed": 9.6}, "range_in_decades": 1.3, "H's_rate_over_D's": 1.1}}}, {"hop": "the proton moves to another O", "saddles_on_the_way": 2, "H_moves_Å": [2.81], "film's_change": {"furthest_move": "Zn by 1.18 Å", "move_over_0.5_Å": "5 Zn, 3 O and 1 Sn", "bonds_broken": "1 Sn–O and 7 Zn–O", "bonds_made": "1 Ga–O, 1 Sn–O and 8 Zn–O"}, "saddle": {"its_unstable_mode_moves_most": "H", "hydrogen": [{"nearest_O_Å": 1.193, "next_O_Å": 1.27, "between_those_O_Å": 2.45, "nearest_O's_metals": "Zn at 1.98 Å (4 O), Zn at 2.07 Å (4 O), Sn at 2.35 Å (6 O), Zn at 2.41 Å (6 O)", "Bader_charge_e": 0.61}], "atoms_within_3.5_Å_of_the_moving_H_xyz": "H 0.00 0.00 0.00; O 0.42 -0.82 -0.76; O -0.24 0.83 0.93; Zn 1.93 0.95 -0.15; Zn -1.25 -1.89 -0.72; O 0.70 2.25 -1.18; Sn 1.26 -2.09 1.02; Sn -0.99 2.47 0.13; O 0.34 -1.00 2.57; O 2.68 -0.68 0.77; Ga 0.73 0.82 2.66; O -0.65 -2.77 0.92; Zn 0.92 -0.80 -2.76; O -2.41 1.65 -1.05; O 2.14 1.85 1.71; O -3.04 -1.39 -0.46", "imaginary_wavenumber_cm⁻¹": 881}, "end": {"hydrogen_is": "a hydroxyl", "hydrogen": [{"nearest_O_Å": 0.983, "next_O_Å": 1.82, "between_those_O_Å": 2.72, "nearest_O's_metals": "Zn at 1.98 Å (4 O), Zn at 2.01 Å (4 O), Sn at 2.54 Å (6 O)", "Bader_charge_e": 0.61}]}, "end_over_the_start_eV": {"r²SCAN": 0.73, "HSE06": 0.77, "DD-PBE0": 0.78, "HISS": 0.89, "HSE06, relaxed": 0.77}, "barrier_eV": {"r²SCAN": 0.9, "HSE06": 0.97, "DD-PBE0": 1.01, "HISS": 1.21, "HSE06, relaxed": 0.97}, "barrier's_range_across_methods": {"eV": 0.31, "percent_of_their_mean": 31}, "zero-point_change_eV": -0.17, "rates": {"100 °C": {"prefactor_THz": 1500.0, "log10_of_the_rate_per_second": {"r²SCAN": 3.1, "HSE06": 2.1, "DD-PBE0": 1.6, "HISS": -1.1, "HSE06, relaxed": 2.0}, "range_in_decades": 4.2, "H's_rate_over_D's": 3.0}, "250 °C": {"prefactor_THz": 470.0, "log10_of_the_rate_per_second": {"r²SCAN": 6.0, "HSE06": 5.3, "DD-PBE0": 5.0, "HISS": 3.0, "HSE06, relaxed": 5.3}, "range_in_decades": 3.0, "H's_rate_over_D's": 2.3}, "400 °C": {"prefactor_THz": 260.0, "log10_of_the_rate_per_second": {"r²SCAN": 7.7, "HSE06": 7.2, "DD-PBE0": 6.9, "HISS": 5.4, "HSE06, relaxed": 7.1}, "range_in_decades": 2.3, "H's_rate_over_D's": 2.0}}}, {"hop": "the proton moves to another O", "saddles_on_the_way": 4, "H_moves_Å": [2.86], "film's_change": {"furthest_move": "Zn by 1.86 Å", "move_over_0.5_Å": "7 Zn, 2 O and 1 Sn", "bonds_broken": "10 Zn–O", "bonds_made": "2 Ga–O, 1 Sn–O and 10 Zn–O"}, "saddle": {"its_unstable_mode_moves_most": "H", "hydrogen": [{"nearest_O_Å": 1.237, "next_O_Å": 1.25, "between_those_O_Å": 2.49, "nearest_O's_metals": "Ga at 1.90 Å (4 O), Zn at 1.91 Å (4 O), Zn at 2.21 Å (4 O)", "Bader_charge_e": 0.61}], "atoms_within_3.5_Å_of_the_moving_H_xyz": "H 0.00 0.00 0.00; O -0.09 -0.37 -1.18; O -0.03 0.34 1.21; Zn 1.79 -0.41 -1.52; Ga -1.00 1.07 -2.00; Zn -0.89 -2.37 -0.68; O -2.06 1.58 -0.58; Sn -1.13 2.11 1.18; O -0.25 -2.40 1.23; O 2.33 1.28 -0.53; Sn -1.56 -1.08 1.99; Zn 1.58 -1.87 1.31; O -2.47 -1.30 0.05; O 2.15 -2.25 -0.70; O 0.28 3.25 0.25; O -2.59 0.77 1.88; O 3.07 -0.64 0.99; Zn 0.92 0.96 3.11; Ga -3.42 0.39 0.05; O 0.14 2.41 -2.51", "imaginary_wavenumber_cm⁻¹": 1011}, "end": {"hydrogen_is": "a hydroxyl", "hydrogen": [{"nearest_O_Å": 0.974, "next_O_Å": 2.21, "between_those_O_Å": 3.1, "nearest_O's_metals": "Ga at 1.88 Å (4 O), Zn at 1.92 Å (4 O)", "Bader_charge_e": 0.61}]}, "end_over_the_start_eV": {"r²SCAN": 0.17, "HSE06": 0.31, "DD-PBE0": 0.33, "HISS": 0.55, "HSE06, relaxed": 0.32}, "barrier_eV": {"r²SCAN": 0.99, "HSE06": 1.13, "DD-PBE0": 1.16, "HISS": 1.38, "HSE06, relaxed": 1.14}, "barrier's_range_across_methods": {"eV": 0.39, "percent_of_their_mean": 34}, "zero-point_change_eV": -0.16, "rates": {"100 °C": {"prefactor_THz": 720.0, "log10_of_the_rate_per_second": {"r²SCAN": 1.5, "HSE06": -0.4, "DD-PBE0": -0.8, "HISS": -3.8, "HSE06, relaxed": -0.5}, "range_in_decades": 5.3, "H's_rate_over_D's": 5.0}, "250 °C": {"prefactor_THz": 150.0, "log10_of_the_rate_per_second": {"r²SCAN": 4.6, "HSE06": 3.3, "DD-PBE0": 3.0, "HISS": 0.9, "HSE06, relaxed": 3.2}, "range_in_decades": 3.8, "H's_rate_over_D's": 3.0}, "400 °C": {"prefactor_THz": 69.0, "log10_of_the_rate_per_second": {"r²SCAN": 6.4, "HSE06": 5.4, "DD-PBE0": 5.2, "HISS": 3.5, "HSE06, relaxed": 5.3}, "range_in_decades": 2.9, "H's_rate_over_D's": 2.3}}}]}, {"charge": "−1", "start": {"hydrogen_is": "H on metal", "hydrogen": [{"nearest_O_Å": 2.466, "its_metals": "Ga at 1.71 Å (4 O), Zn at 1.73 Å (3 O)", "Bader_charge_e": -0.45}]}, "search": "58 relaxations at neighbouring places, 32 NEBs and 31 saddles", "ionising": "It can give electrons to the conduction band, as it becomes a hydroxyl. In r²SCAN the lowest such way found has its top 2.34 eV over the start. That is only an upper bound, and has no rate, since the band lies well over its true edge at this k-point.", "hops": [{"hop": "H moves among the metals", "saddles_on_the_way": 1, "H_moves_Å": [4.24], "film's_change": {"furthest_move": "Zn by 1.09 Å", "move_over_0.5_Å": "5 Zn, 1 Sn and 3 O", "bonds_broken": "1 Sn–O and 6 Zn–O", "bonds_made": "1 Ga–O, 1 Sn–O and 8 Zn–O"}, "saddle": {"its_unstable_mode_moves_most": "H", "hydrogen": [{"nearest_O_Å": 2.271, "its_metals": "Zn at 1.57 Å (4 O)", "Bader_charge_e": -0.41}], "atoms_within_3.5_Å_of_the_moving_H_xyz": "H 0.00 0.00 0.00; Zn -0.79 -0.32 1.31; Ga -0.14 -0.24 -2.24; O -1.36 1.02 -1.51; O 1.52 -0.72 -1.74; O 0.56 -2.32 0.92; Zn -1.50 2.13 0.12; O -1.08 1.68 1.87; Zn 2.83 0.32 -0.79; O 0.60 -0.18 2.89; Sn 1.85 -2.47 -0.75; O 2.96 -1.12 0.56; Zn 1.89 -1.47 2.17; O -2.08 -1.67 1.94; Sn 0.63 1.85 2.84", "imaginary_wavenumber_cm⁻¹": 246}, "end": {"hydrogen_is": "H on metal", "hydrogen": [{"nearest_O_Å": 2.448, "its_metals": "Zn at 1.66 Å (3 O), Sn at 1.94 Å (5 O)", "Bader_charge_e": -0.48}]}, "end_over_the_start_eV": {"r²SCAN": 0.8, "HSE06": 0.92, "DD-PBE0": 0.95, "HISS": 1.13, "HSE06, relaxed": 0.92}, "barrier_eV": {"r²SCAN": 1.45, "HSE06": 1.59, "DD-PBE0": 1.63, "HISS": 1.87, "HSE06, relaxed": 1.58}, "barrier's_range_across_methods": {"eV": 0.42, "percent_of_their_mean": 26}, "zero-point_change_eV": -0.11, "rates": {"100 °C": {"prefactor_THz": 1100.0, "log10_of_the_rate_per_second": {"r²SCAN": -4.6, "HSE06": -6.4, "DD-PBE0": -6.9, "HISS": -10.3, "HSE06, relaxed": -6.4}, "range_in_decades": 5.7, "H's_rate_over_D's": 1.4}, "250 °C": {"prefactor_THz": 690.0, "log10_of_the_rate_per_second": {"r²SCAN": 0.9, "HSE06": -0.5, "DD-PBE0": -0.8, "HISS": -3.2, "HSE06, relaxed": -0.4}, "range_in_decades": 4.1, "H's_rate_over_D's": 1.3}, "400 °C": {"prefactor_THz": 570.0, "log10_of_the_rate_per_second": {"r²SCAN": 3.9, "HSE06": 2.9, "DD-PBE0": 2.6, "HISS": 0.7, "HSE06, relaxed": 2.9}, "range_in_decades": 3.2, "H's_rate_over_D's": 1.3}}}, {"hop": "from H on metal to a hydroxyl", "saddles_on_the_way": 1, "H_moves_Å": [2.4], "film's_change": {"furthest_move": "Zn by 1.18 Å", "move_over_0.5_Å": "2 Zn and 1 Ga", "bonds_broken": "1 Ga–O and 2 Zn–O", "bonds_made": "2 Zn–O"}, "saddle": {"its_unstable_mode_moves_most": "H", "hydrogen": [{"nearest_O_Å": 1.354, "next_O_Å": 2.56, "between_those_O_Å": 3.03, "nearest_O's_metals": "Sn at 2.06 Å (6 O), Zn at 2.06 Å (4 O), Sn at 2.23 Å (6 O)", "its_metals": "Ga at 1.89 Å (3 O), Zn at 1.89 Å (3 O)", "Bader_charge_e": 0.01}], "atoms_within_3.5_Å_of_the_moving_H_xyz": "H 0.00 0.00 0.00; O 0.83 -0.74 0.77; Ga -0.09 0.76 -1.72; Zn -1.18 1.20 0.86; O 1.78 0.80 -1.66; Sn 2.32 -0.99 -0.87; O -1.76 -0.26 1.99; Sn -0.53 -1.85 1.86; O 0.77 -1.72 -1.97; O -1.39 -2.45 0.05; O -0.64 2.56 -1.58; Zn 2.28 -0.06 2.07; O -0.44 2.89 1.49; Ga -0.45 -2.99 -1.45; O 3.35 0.33 0.48; Zn -2.84 1.19 -1.62; O 1.24 1.21 3.03; O -0.74 0.01 -3.42", "imaginary_wavenumber_cm⁻¹": 1271}, "end": {"hydrogen_is": "a hydroxyl", "hydrogen": [{"nearest_O_Å": 0.976, "next_O_Å": 2.54, "between_those_O_Å": 2.88, "nearest_O's_metals": "Sn at 2.10 Å (6 O), Zn at 2.15 Å (4 O), Sn at 2.28 Å (6 O)", "Bader_charge_e": 0.53}], "trapped_electrons": {"of_the_highest_filled_level": "Ga with 3 O has 19% (and gains 0.70 e), Zn with 3 O has 11% (and gains 0.29 e), Zn with 3 O has 10% (and gains 0.22 e)", "closest_of_those_metals": "Ga–Zn at 2.49 Å, against 2.98 in the perfect film"}}, "end_over_the_start_eV": {"r²SCAN": 1.06, "HSE06": 1.11, "DD-PBE0": 1.15, "HISS": 1.37, "HSE06, relaxed": 1.1}, "barrier_eV": {"r²SCAN": 1.6, "HSE06": 1.75, "DD-PBE0": 1.82, "HISS": 2.12, "HSE06, relaxed": 1.75}, "barrier's_range_across_methods": {"eV": 0.52, "percent_of_their_mean": 29}, "zero-point_change_eV": -0.15, "rates": {"100 °C": {"prefactor_THz": 31000.0, "log10_of_the_rate_per_second": {"r²SCAN": -5.1, "HSE06": -7.2, "DD-PBE0": -8.1, "HISS": -12.2, "HSE06, relaxed": -7.1}, "range_in_decades": 7.1, "H's_rate_over_D's": 4.0}, "250 °C": {"prefactor_THz": 7500.0, "log10_of_the_rate_per_second": {"r²SCAN": 0.5, "HSE06": -1.0, "DD-PBE0": -1.6, "HISS": -4.6, "HSE06, relaxed": -1.0}, "range_in_decades": 5.1, "H's_rate_over_D's": 2.3}, "400 °C": {"prefactor_THz": 4300.0, "log10_of_the_rate_per_second": {"r²SCAN": 3.7, "HSE06": 2.5, "DD-PBE0": 2.0, "HISS": -0.3, "HSE06, relaxed": 2.6}, "range_in_decades": 3.9, "H's_rate_over_D's": 1.8}}, "notes": ["Its prefactor is unusually large, as the modes are much softer at the saddle. The harmonic rate may be too high."]}]}], "note_on_the_runs": "A run of rough relaxations has up to four, with the time of all and the steps of the longest.", "run_times": ["rough r²SCAN relaxations of a search, in our DFT code, 26 runs (166 atoms): 280 to 1,253 s each on 4 vCPUs (AMD EPYC, AMD EPYC 9755, Intel Xeon).", "rough r²SCAN bands, with their saddles and descents, in our DFT code, 145 runs (166 atoms): 148 to 5,752 s each on 4 vCPUs (AMD EPYC, AMD EPYC 9755, Intel Xeon).", "r²SCAN saddle search and single point, in our DFT code, 6 runs (166 atoms): 511 to 1,272 s each on 8 vCPUs (Intel Xeon).", "single points in HSE06, DD-PBE0, HISS, with the search for lower states, in our DFT code, 10 runs (166 atoms): 38 to 77 s each on one H100.", "HSE06 saddle search and single point, in our DFT code, 5 runs (166 atoms): 28 to 44 s each on one H100.", "r²SCAN relaxation and single point, in our DFT code, 5 runs (166 atoms): 195 to 652 s each on 8 vCPUs (AMD EPYC, AMD EPYC 9755, Intel Xeon).", "HSE06 relaxation and single point, in our DFT code, 5 runs (166 atoms): 22 to 31 s each on one H100.", "the whole cell's rough r²SCAN force constants, by finite differences, in our DFT code, 7 runs (166 atoms): 168 to 204 s each on one H100."]}